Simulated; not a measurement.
{"formula": "Cu2GeSe3", "space_group": "Cc", "property": "point defect", "of": {"defect": "Cu on Ge's site"}, "method": {"name": "r²SCAN supercell at one k-point, searched from several starting structures in PBEsol, corrected for its size, and set against HSE06's band edges", "program": "VASP 6.6.1, with our DFT code for the band edges and the permittivity, and pydefect 0.10.1 for the correction", "known_error": "This sort of defect wasn't checked systematically, but donors' levels deeper than 0.1 eV were 0.4 eV from measured ones on average, and anion vacancies' 0.6 eV; formation energies were 0.5 eV off for Schottky and Frenkel pairs, nearly all in halides, and a like calculation of neutral oxygen vacancies was 0.8 eV off; those tests had no host whose gap r²SCAN closes."}, "notes": ["Charges from +1 to −3 were calculated, in a supercell of 48 atoms whose images lie 10.4 Å apart. There, at one mean-value k-point, away from Γ, VASP relaxed 13 defect structures with PBEsol, and then, with r²SCAN, the best at each charge that the defect held. A relaxation stops, often at its first step in the second functional, once it is predicted to gain under 4 meV more in the first or 8 meV in the second, and that gain is counted. One that runs out of steps may have up to 50 meV left. The size correction (after Kumagai and Oba) uses a static permittivity of 14.4 to 19.3 by axis, from our DFT code's perturbation theory with r²SCAN. That functional gives this crystal a direct gap of only 0.12 eV, so the permittivity is a rough one, from a coarse k-mesh that avoids the points of high symmetry.", "Aligned by the mean electrostatic potential, HSE06's valence-band top lies 0.48 eV below r²SCAN's, and its conduction-band bottom 0.09 eV below r²SCAN's, whose gap is 0.07 eV with the supercell's settings. Unless it is said below, a deep level stays put while those edges move, so its depth changes by that edge's shift.", "Where Cu has a partly filled d or f shell, its levels are less sure, since r²SCAN misplaces such a shell.", "The remaining notes are on the crystal's structure and ground state.", "r²SCAN puts Cu's and Ag's filled d levels too high, so such a compound's gap is typically 0.6 to 1.1 eV too narrow, and can close."], "caution": "Some of these results are doubtful; see the notes after them.", "structure": {"cell": {"a": 6.784, "b": 11.822, "c": 6.826, "beta": 109.16}, "sites": [["Cu", "4a", 0, 0.0842, 0], ["Cu", "4a", 0.0117, 0.2521, 0.5025], ["Ge", "4a", 0.0228, 0.4129, 0.0196], ["Se", "4a", 0.3798, 0.0847, 0.1314], ["Se", "4a", 0.3851, 0.2498, 0.6321], ["Se", "4a", 0.3931, 0.4151, 0.1281]], "relaxed_in": "r²SCAN", "starting_structure": "a measured one from the Crystallography Open Database"}, "values": {"host_band_gap_eV": 0.46, "stable_charges": [0, -1, -2], "further_charges_may_be_stable": true, "transition_levels": [{"charges": "0/-1", "above_valence_band_eV": null, "below_conduction_band_eV": null}, {"charges": "-1/-2", "above_valence_band_eV": null, "below_conduction_band_eV": null}], "formation_energy_with_fermi_level_at_valence_band_top_eV": {"0": null, "-1": null, "-2": 1.65, "-3": 2.6}, "formation_energy_with_fermi_level_in_mid_gap_eV": null, "growth_for_these_energies": {"favours_the_defect": "most", "chemical_potentials_from_elements_at_0_K_eV": {"Cu": -0.2, "Ge": 0.0}, "in_equilibrium_with": ["the phases into which the crystal would decompose, in its place", "solid Cu₅Ge₂Se₇ (structure by analogy)"]}, "unpaired_electrons": {"-1": 2, "-2": 1}}, "ground_state": {"method": "r²SCAN", "program": "our DFT code", "energy_above_hull_meV_per_atom": 12, "magnetic_order": "none"}, "notes_on_the_results": {"notes": ["The level (0/−1) isn't given: a further hole may well be held like the one before it, but this method can't show how deeply. It isn't known whether the defect can turn positive. At a charge of −1 the hole has a wide orbital made of the band's own states, so that hole's energy is counted from the valence-band top, and moves with it from r²SCAN to HSE06. It isn't clear whether one of its orbitals shifts with a band edge from r²SCAN to HSE06, which leaves its formation energy and its level (−1/−2) unsettled.", "At a charge of −2, with one unpaired electron and 41% of the atoms' spin on four Cu and two Se, it has 4 Se at 2.35 to 2.42 Å, where Ge had 4 Se at 2.37 to 2.51 Å. At a charge of −1, with two unpaired electrons and 53% of the atoms' spin on six Cu and two Se, it has 4 Se at 2.36 to 2.43 Å, where Ge had 4 Se at 2.37 to 2.51 Å.", "These energies put the crystal 12 meV per atom above its competing phases of other formulas, which is within the functional's error, so it is taken as level with them, which narrows the chemical potentials' range or fixes them.", "These further numbers aren't settled. By r²SCAN's own states, at +1, 0, −1, −2 and −3, (0/−1) lies 0.04 eV inside the valence band. A carrier in a wide orbital is counted from its band edge there, and moves with it from r²SCAN to HSE06. The energy of so spread a hole depends on the cell. At its one k-point, the perfect crystal's highest filled level lies 0.04 eV below the valence-band top.", "The closed shell at a charge of −3 didn't come out stable, but may be, since in r²SCAN the size correction and the valence-band top's move to HSE06's come to over two thirds of its level's height.", "These numbers aren't settled, and are only for information. With the Fermi level at the valence-band top, the formation energy came out at 1.19 eV or less at a charge of 0 and 1.34 eV at −1. A bound isn't a run's energy, but that of the next charge with a weakly bound carrier added. Counted from the valence-band top, the runs put the level (−1/−2) at 0.31 eV. In mid-gap the formation energy came out at 1.11 eV.", "With the Fermi level at the valence-band top, the formation energy is 1.83 eV at a charge of +1. By these runs that charge is never stable, and in a larger cell the defect may not keep it.", "At a charge of −3, where it isn't stable, the last carriers may be the band's own, which only so small a cell holds near the defect. Each charge's spin was chosen in PBEsol, at a k-point that splits degenerate levels, so a higher one may be the true one. Only the nearest neighbours are listed, so longer bonds may be left out."]}, "run_times": {"this_property": ["Our DFT code, r²SCAN single point (12 atoms, 36 k-points): 11 s on 4 vCPUs (Intel Xeon 6975P-C).", "Our DFT code, HSE06 single point with band energies, 2 runs (12 atoms, 4×4×4 k-mesh): 3.0 min (bands at 4 k-points) and 3.8 min (bands at 5 k-points) on 16 vCPUs (AMD EPYC).", "Our DFT code, HSE06 single point (12 atoms, 4×4×4 k-mesh): 2.2 min on 16 vCPUs (AMD EPYC).", "Our DFT code, r²SCAN single point with band energies (12 atoms, 80 k-points, bands at 4 k-points): 23 s on 4 vCPUs (AMD EPYC).", "Our DFT code, r²SCAN DFPT permittivity and Born charges with their ground state (12 atoms, 36 k-points): 4.6 min on 16 vCPUs (AMD EPYC).", "Our DFT code, r²SCAN DFPT Γ-point phonons with their ground state (12 atoms, 36 k-points): 34 min on 16 vCPUs (AMD EPYC).", "pydefect, finite-size charge corrections, 14 runs: 2 to 3 s each on 4 vCPUs (AMD EPYC), summing to 29 s.", "Its runs, timed or not, include those on the perfect crystal, and any on an element, but not those behind its hull of competing phases."]}}